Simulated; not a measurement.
{"material": "amorphous Al₀.₈Si₀.₂O₁.₆ on Si₃Ge", "family": "amorphous insulators on silicon, germanium and other cubic channels", "design": {"channel": "Si3Ge", "host": "Al", "guest": "Si", "share": 0.2, "nitrogen": 0}, "what": "one periodic stack of amorphous Al₀.₈Si₀.₂O₁.₆ and Si₃Ge(001), with two interfaces", "formula": "Al44Ge24O104Si75", "method": "A stack is periodic, with two abrupt interfaces on Si₃Ge(001), and has no native oxide, interlayer, hydrogen or fixed charge. The insulator has just enough extra anions to take the electrons of the faces' cut bonds. The channel is an unstrained, ordered cell of eight atoms, and not a random alloy. The insulator was melted and quenched between the faces by the learned potential PET-MAD, with every mass set to 25 u, under restraints that keep the channel whole, its back bonds free of anions, the anions apart and the film unpolarised. Then r²SCAN relaxed it for up to about eight steps at one k-point, with the channel's inner planes held, and lined up the two sides by the potentials at their atoms. The insulator's edges are medians over 6 cells of the glass alone, which PET-MAD quenched and r²SCAN relaxed. They are from PBE0 with 1/ε∞ of exact exchange, in one snapshot of PET-MAD's zero-point and 300 K vibrations. The channel's edges are HSE06's at r²SCAN's lattice, with the valence edge raised as spin–orbit coupling raises r²SCAN's. The code is our DFT code, but for the channel's lattice and spin–orbit shift and the glass's ε∞, which are VASP's.", "check_against_measurements": {"summary": "This method failed its check, against internal photoemission from one group on 12 channels and photoemission from seven groups on silicon. Between channels, a change in the insulator's conduction edge over the channel's valence edge was 0.68 eV off (root mean square), where 0.5 was allowed and predicting no change gives 0.70. A change of insulator was 0.69 eV off for electrons, against 0.64, and 0.87 for holes, against 0.92. Without silica, both were about twice as far off as predicting no change. Against internal photoemission, the conduction edges of insulators other than silica lay 0.5 eV too low on silicon, on average, and 0.5 eV too high on germanium. Barriers for holes were 0.7 eV too high on average, and Al₂O₃'s and HfO₂'s on silicon 0.9 to 2.3 eV too high. Nine of the alloy channels weren't compared, SiGe among them. The channel's gap, which the barrier for electrons subtracts, is unchecked, as are the density, the permittivity and the bonds.", "properties": {}}, "caveats": ["The potential feels no long-range field, and it sets where the ions near the interface end up, and so the interface's dipole. Melting eight pairs again in r²SCAN moved their mean barriers by up to 0.7 eV, and the standard errors leave that out.", "A stack has a gap if r²SCAN gives it over 0.3 eV at its one k-point. The others are averaged in, and the mean is unsound if they are the majority.", "By our own rule, a cell is partly crystallised if its cations' strongest Bragg peak is over half a perfect crystal's. Glassy ones have 0.15 to 0.4 of it, and some lie between.", "The hybrid's gaps of these glasses can miss those of real films by about 2 eV either way. Silica's is 9.9 eV against a measured 8.9 (Afanas'ev and Stesmans, 2000)."], "against_photoemission": "This very pair wasn't compared. In the check's Al₂O₃ on Si, the insulator's conduction edge over the channel's valence edge is 1.37 eV below the median of 4 series of measurements (whose values span 0.6 eV), and the barrier for holes is 1.87 eV above the median of 6 series of measurements (whose values span 1.0 eV). This design may miss by another amount.", "this_stack": {"electron_barrier_ev": null, "hole_barrier_ev": null, "r2scan_gap_at_one_k_point_ev": 0.648}, "mean_of_all_stacks": {"electron_barrier_ev": null, "hole_barrier_ev": null, "percent_with_a_gap": 100.0}, "partly_crystallised": false, "strongest_bragg_peak_of_the_cations": 0.27, "mean_atom_of_the_channel_faces": {"bonds_to_insulator_anions": 2.0, "bonds_to_insulator_cations": 0.062, "bonds_along_the_face": 0.0, "share_with_under_four_bonds": 0.0}, "largest_force_left_ev_angstrom": 0.081, "quench_ps": 13.8, "structure_from_learned_potential": {"lattice_angstrom": [[10.99, 0.0, 0.0], [0.0, 10.99, 0.0], [0.0, 0.0, 32.284]], "sites_fractional": [["Si", 0.9776, 0.987, 0.429], ["Si", 0.2696, 0.2583, 0.4278], ["Si", 0.0299, 0.5317, 0.4265], ["Si", 0.2417, 0.7316, 0.4216], ["Si", 0.5171, 0.0315, 0.4295], ["Si", 0.7456, 0.2122, 0.4366], ["Si", 0.458, 0.4846, 0.4342], ["Si", 0.7677, 0.7888, 0.4273], ["Ge", 0.1217, 0.3703, 0.3863], ["Si", 0.3809, 0.1301, 0.3836], ["Ge", 0.1226, 0.8784, 0.3858], ["Si", 0.3797, 0.6213, 0.3816], ["Ge", 0.63, 0.3769, 0.3964], ["Si", 0.8744, 0.124, 0.3842], ["Ge", 0.6194, 0.8834, 0.3847], ["Si", 0.8766, 0.6355, 0.3875], ["Si", 0.998, 0.2492, 0.3419], ["Ge", 0.2525, 0.0025, 0.3419], ["Si", 0.9992, 0.7523, 0.3414], ["Ge", 0.2488, 0.4964, 0.3404], ["Si", 0.5075, 0.2573, 0.3434], ["Ge", 0.7498, 0.0022, 0.34], ["Si", 0.5021, 0.7507, 0.3412], ["Ge", 0.7499, 0.5011, 0.3457], ["Si", 0.1236, 0.1264, 0.2979], ["Si", 0.3764, 0.3736, 0.2979], ["Si", 0.1236, 0.6264, 0.2979], ["Si", 0.3764, 0.8736, 0.2979], ["Si", 0.6236, 0.1264, 0.2979], ["Si", 0.8764, 0.3736, 0.2979], ["Si", 0.6236, 0.6264, 0.2979], ["Si", 0.8764, 0.8736, 0.2979], ["Si", 0.9986, 0.0014, 0.2563], ["Si", 0.2514, 0.2486, 0.2563], ["Si", 0.9986, 0.5014, 0.2563], ["Si", 0.2514, 0.7486, 0.2563], ["Si", 0.4986, 0.0014, 0.2563], ["Si", 0.7514, 0.2486, 0.2563], ["Si", 0.4986, 0.5014, 0.2563], ["Si", 0.7514, 0.7486, 0.2563], ["Ge", 0.1236, 0.3736, 0.2137], ["Si", 0.3764, 0.1264, 0.2137], ["Ge", 0.1236, 0.8736, 0.2137], ["Si", 0.3764, 0.6264, 0.2137], ["Ge", 0.6236, 0.3736, 0.2137], ["Si", 0.8764, 0.1264, 0.2137], ["Ge", 0.6236, 0.8736, 0.2137], ["Si", 0.8764, 0.6264, 0.2137], ["Si", 0.9986, 0.2486, 0.1702], ["Ge", 0.2514, 0.0014, 0.1702], ["Si", 0.9986, 0.7486, 0.1702], ["Ge", 0.2514, 0.5014, 0.1702], ["Si", 0.4986, 0.2486, 0.1702], ["Ge", 0.7514, 0.0014, 0.1702], ["Si", 0.4986, 0.7486, 0.1702], ["Ge", 0.7514, 0.5014, 0.1702], ["Si", 0.1236, 0.1264, 0.1277], ["Si", 0.3764, 0.3736, 0.1277], ["Si", 0.1236, 0.6264, 0.1277], ["Si", 0.3764, 0.8736, 0.1277], ["Si", 0.6236, 0.1264, 0.1277], ["Si", 0.8764, 0.3736, 0.1277], ["Si", 0.6236, 0.6264, 0.1277], ["Si", 0.8764, 0.8736, 0.1277], ["Si", 0.0097, 0.9883, 0.0866], ["Si", 0.2583, 0.2482, 0.0854], ["Si", 0.0019, 0.4999, 0.0872], ["Si", 0.256, 0.7487, 0.0828], ["Si", 0.5042, 0.995, 0.0852], ["Si", 0.754, 0.2416, 0.0874], ["Si", 0.5034, 0.5032, 0.085], ["Si", 0.7564, 0.7421, 0.0868], ["Ge", 0.1351, 0.3834, 0.046], ["Si", 0.3713, 0.109, 0.0424], ["Ge", 0.1196, 0.8598, 0.0365], ["Si", 0.3943, 0.6394, 0.0399], ["Ge", 0.6359, 0.3718, 0.0457], ["Si", 0.8928, 0.1233, 0.0488], ["Ge", 0.6416, 0.872, 0.0438], ["Si", 0.8722, 0.6107, 0.044], ["Si", 0.0127, 0.2495, 0.009], ["Ge", 0.2104, 0.0334, 0.9966], ["Si", 0.9759, 0.7354, 0.9983], ["Ge", 0.2764, 0.4939, 0.0009], ["Si", 0.4998, 0.2974, 0.9955], ["Ge", 0.7979, 0.9848, 0.0013], ["Si", 0.5238, 0.7651, 0.9957], ["Ge", 0.7894, 0.4555, 0.9973], ["O", 0.9491, 0.1453, 0.7137], ["O", 0.3605, 0.3359, 0.7907], ["O", 0.1493, 0.3592, 0.5978], ["O", 0.9102, 0.0274, 0.5475], ["Al", 0.8936, 0.8457, 0.5466], ["Al", 0.8554, 0.8705, 0.9212], ["Si", 0.3206, 0.7133, 0.7643], ["O", 0.521, 0.3938, 0.8499], ["Al", 0.3564, 0.0399, 0.7419], ["O", 0.8201, 0.2165, 0.4802], ["O", 0.1529, 0.7735, 0.6009], ["Si", 0.8656, 0.3323, 0.8778], ["O", 0.8847, 0.8473, 0.9808], ["O", 0.7486, 0.9287, 0.8824], ["O", 0.2411, 0.6113, 0.7837], ["Al", 0.1699, 0.7793, 0.5445], ["O", 0.4968, 0.8317, 0.6677], ["O", 0.363, 0.0033, 0.794], ["Al", 0.6819, 0.39, 0.9327], ["O", 0.6277, 0.1227, 0.4438], ["O", 0.3, 0.6424, 0.8663], ["O", 0.2332, 0.1986, 0.472], ["Si", 0.9478, 0.2738, 0.7406], ["Al", 0.9484, 0.6052, 0.912], ["O", 0.0206, 0.6246, 0.6747], ["Al", 0.9576, 0.7786, 0.7789], ["O", 0.1184, 0.2856, 0.7437], ["Al", 0.9398, 0.1449, 0.5062], ["O", 0.2312, 0.8222, 0.7461], ["O", 0.6454, 0.9415, 0.6084], ["Al", 0.3945, 0.8603, 0.4959], ["O", 0.7589, 0.7655, 0.5458], ["O", 0.9994, 0.869, 0.9021], ["O", 0.1938, 0.973, 0.8641], ["O", 0.8207, 0.8166, 0.804], ["Si", 0.0202, 0.3607, 0.5741], ["O", 0.7565, 0.9338, 0.6902], ["O", 0.6559, 0.497, 0.611], ["O", 0.0175, 0.0555, 0.4709], ["O", 0.3556, 0.1928, 0.7283], ["Si", 0.4241, 0.6974, 0.6767], ["O", 0.6711, 0.9647, 0.5239], ["Al", 0.1785, 0.9168, 0.6244], ["O", 0.9943, 0.8994, 0.74], ["Al", 0.2739, 0.2743, 0.6116], ["O", 0.9005, 0.876, 0.6043], ["O", 0.0008, 0.4924, 0.4732], ["O", 0.8782, 0.6591, 0.7504], ["O", 0.6894, 0.7643, 0.4696], ["O", 0.7995, 0.0254, 0.9472], ["O", 0.626, 0.7937, 0.7522], ["O", 0.1292, 0.4428, 0.8224], ["Al", 0.7524, 0.2133, 0.796], ["O", 0.2933, 0.6733, 0.6582], ["O", 0.6708, 0.5856, 0.8074], ["Al", 0.3454, 0.534, 0.5214], ["O", 0.5633, 0.2374, 0.7907], ["O", 0.0261, 0.7997, 0.5268], ["O", 0.0134, 0.6458, 0.9612], ["Al", 0.0536, 0.8905, 0.8533], ["O", 0.4857, 0.0391, 0.5722], ["O", 0.9367, 0.4048, 0.7168], ["O", 0.4097, 0.5269, 0.5694], ["O", 0.3262, 0.964, 0.6172], ["O", 0.0837, 0.6155, 0.8835], ["O", 0.4092, 0.8956, 0.8785], ["Al", 0.7673, 0.8726, 0.6362], ["Al", 0.4863, 0.9708, 0.6285], ["O", 0.2007, 0.0343, 0.7218], ["O", 0.7476, 0.5196, 0.6882], ["Al", 0.19, 0.3286, 0.7938], ["O", 0.9329, 0.2353, 0.7902], ["O", 0.8948, 0.4579, 0.9012], ["O", 0.1027, 0.1534, 0.9842], ["O", 0.4686, 0.1439, 0.9993], ["Al", 0.5097, 0.8976, 0.7848], ["Al", 0.1622, 0.5958, 0.8328], ["O", 0.2817, 0.1841, 0.5625], ["O", 0.6578, 0.5112, 0.8977], ["O", 0.69, 0.1645, 0.5749], ["Al", 0.273, 0.9149, 0.9085], ["O", 0.0414, 0.2513, 0.5342], ["Si", 0.6326, 0.035, 0.5654], ["Al", 0.5776, 0.914, 0.8777], ["Al", 0.4655, 0.2884, 0.7495], ["Si", 0.1336, 0.9016, 0.7205], ["O", 0.2815, 0.903, 0.5359], ["O", 0.0066, 0.4943, 0.5556], ["O", 0.7477, 0.1246, 0.8446], ["O", 0.5556, 0.3122, 0.9505], ["O", 0.4146, 0.7689, 0.8009], ["O", 0.9099, 0.3366, 0.9889], ["Al", 0.2141, 0.6424, 0.9157], ["O", 0.4493, 0.5406, 0.4804], ["O", 0.3958, 0.1797, 0.8538], ["O", 0.2167, 0.638, 0.5256], ["Al", 0.7286, 0.0999, 0.9006], ["Al", 0.7154, 0.3595, 0.7017], ["O", 0.9611, 0.0012, 0.8284], ["O", 0.5194, 0.5938, 0.6584], ["O", 0.3684, 0.3561, 0.0016], ["Al", 0.6077, 0.8847, 0.7081], ["Si", 0.6526, 0.8135, 0.5153], ["O", 0.7628, 0.2649, 0.9105], ["O", 0.253, 0.5261, 0.9494], ["O", 0.6049, 0.9375, 0.8243], ["Al", 0.7789, 0.9702, 0.8229], ["O", 0.572, 0.0482, 0.9139], ["O", 0.3681, 0.3667, 0.4363], ["Al", 0.0997, 0.5255, 0.5137], ["O", 0.3048, 0.7814, 0.4626], ["Al", 0.2, 0.1982, 0.7069], ["O", 0.473, 0.8879, 0.9741], ["Al", 0.4183, 0.7422, 0.857], ["Si", 0.6737, 0.5885, 0.649], ["Al", 0.534, 0.2458, 0.6588], ["O", 0.9036, 0.3164, 0.599], ["O", 0.2396, 0.7861, 0.9344], ["O", 0.7285, 0.7221, 0.6484], ["O", 0.3015, 0.0342, 0.9461], ["O", 0.1688, 0.1774, 0.8171], ["Al", 0.3286, 0.0308, 0.5649], ["O", 0.8155, 0.7063, 0.9141], ["Si", 0.4606, 0.283, 0.8272], ["Al", 0.732, 0.7004, 0.779], ["O", 0.8739, 0.885, 0.4427], ["Al", 0.1375, 0.6936, 0.6493], ["O", 0.1428, 0.6275, 0.4352], ["O", 0.5488, 0.3386, 0.7072], ["O", 0.7769, 0.3603, 0.8364], ["Al", 0.2033, 0.2614, 0.5196], ["O", 0.568, 0.7437, 0.8798], ["O", 0.5112, 0.7878, 0.5237], ["O", 0.6968, 0.2757, 0.6547], ["Al", 0.9134, 0.5588, 0.7067], ["O", 0.51, 0.0927, 0.661], ["O", 0.1293, 0.8567, 0.6728], ["O", 0.2304, 0.2051, 0.6565], ["O", 0.0913, 0.0298, 0.6034], ["Al", 0.4971, 0.4752, 0.607], ["O", 0.4137, 0.6821, 0.7266], ["O", 0.4969, 0.9701, 0.7348], ["O", 0.4349, 0.3324, 0.6253], ["Al", 0.6578, 0.4715, 0.8428], ["Al", 0.7873, 0.2228, 0.613], ["O", 0.8631, 0.0891, 0.6294], ["O", 0.4529, 0.9869, 0.4717], ["Al", 0.0111, 0.1546, 0.8293], ["O", 0.7718, 0.2843, 0.7449], ["O", 0.229, 0.4179, 0.5149], ["Al", 0.8594, 0.0183, 0.7264], ["Si", 0.948, 0.0208, 0.597], ["O", 0.5999, 0.679, 0.9647], ["O", 0.069, 0.7621, 0.8175], ["Al", 0.6606, 0.6624, 0.9146], ["Al", 0.465, 0.0349, 0.9544], ["O", 0.7747, 0.0483, 0.7712], ["Al", 0.2863, 0.077, 0.8347], ["O", 0.9723, 0.2361, 0.8731]]}, "structure_after_r2scan": {"lattice_angstrom": [[10.99, 0.0, 0.0], [0.0, 10.99, 0.0], [0.0, 0.0, 32.284]], "sites_fractional": [["Si", 0.9733, 0.9889, 0.426], ["Si", 0.266, 0.2589, 0.4248], ["Si", 0.0256, 0.5321, 0.4236], ["Si", 0.2383, 0.731, 0.4188], ["Si", 0.513, 0.0298, 0.426], ["Si", 0.7398, 0.2131, 0.4327], ["Si", 0.4548, 0.484, 0.4311], ["Si", 0.7645, 0.789, 0.4247], ["Ge", 0.1166, 0.3699, 0.3853], ["Si", 0.3771, 0.1299, 0.3819], ["Ge", 0.121, 0.8804, 0.3852], ["Si", 0.3776, 0.6213, 0.3803], ["Ge", 0.6276, 0.3786, 0.3959], ["Si", 0.8711, 0.1256, 0.3824], ["Ge", 0.6155, 0.881, 0.3832], ["Si", 0.8733, 0.6358, 0.3862], ["Si", 0.9965, 0.248, 0.3404], ["Ge", 0.2513, 0.0017, 0.3405], ["Si", 0.9985, 0.7527, 0.3409], ["Ge", 0.2469, 0.4952, 0.3396], ["Si", 0.5063, 0.2571, 0.3428], ["Ge", 0.7483, 0.0009, 0.339], ["Si", 0.5, 0.7487, 0.3398], ["Ge", 0.7489, 0.5005, 0.3445], ["Si", 0.1236, 0.1264, 0.2979], ["Si", 0.3764, 0.3736, 0.2979], ["Si", 0.1236, 0.6264, 0.2979], ["Si", 0.3764, 0.8736, 0.2979], ["Si", 0.6236, 0.1264, 0.2979], ["Si", 0.8764, 0.3736, 0.2979], ["Si", 0.6236, 0.6264, 0.2979], ["Si", 0.8764, 0.8736, 0.2979], ["Si", 0.9986, 0.0014, 0.2563], ["Si", 0.2514, 0.2486, 0.2563], ["Si", 0.9986, 0.5014, 0.2563], ["Si", 0.2514, 0.7486, 0.2563], ["Si", 0.4986, 0.0014, 0.2563], ["Si", 0.7514, 0.2486, 0.2563], ["Si", 0.4986, 0.5014, 0.2563], ["Si", 0.7514, 0.7486, 0.2563], ["Ge", 0.1236, 0.3736, 0.2137], ["Si", 0.3764, 0.1264, 0.2137], ["Ge", 0.1236, 0.8736, 0.2137], ["Si", 0.3764, 0.6264, 0.2137], ["Ge", 0.6236, 0.3736, 0.2137], ["Si", 0.8764, 0.1264, 0.2137], ["Ge", 0.6236, 0.8736, 0.2137], ["Si", 0.8764, 0.6264, 0.2137], ["Si", 0.9986, 0.2486, 0.1702], ["Ge", 0.2514, 0.0014, 0.1702], ["Si", 0.9986, 0.7486, 0.1702], ["Ge", 0.2514, 0.5014, 0.1702], ["Si", 0.4986, 0.2486, 0.1702], ["Ge", 0.7514, 0.0014, 0.1702], ["Si", 0.4986, 0.7486, 0.1702], ["Ge", 0.7514, 0.5014, 0.1702], ["Si", 0.1236, 0.1264, 0.1277], ["Si", 0.3764, 0.3736, 0.1277], ["Si", 0.1236, 0.6264, 0.1277], ["Si", 0.3764, 0.8736, 0.1277], ["Si", 0.6236, 0.1264, 0.1277], ["Si", 0.8764, 0.3736, 0.1277], ["Si", 0.6236, 0.6264, 0.1277], ["Si", 0.8764, 0.8736, 0.1277], ["Si", 0.0054, 0.9912, 0.0857], ["Si", 0.2553, 0.2525, 0.0848], ["Si", 0.0007, 0.5007, 0.0867], ["Si", 0.2526, 0.7508, 0.0822], ["Si", 0.5015, 0.997, 0.0845], ["Si", 0.75, 0.2439, 0.0868], ["Si", 0.5009, 0.5055, 0.0844], ["Si", 0.7543, 0.7441, 0.086], ["Ge", 0.1285, 0.3823, 0.0441], ["Si", 0.367, 0.1128, 0.0415], ["Ge", 0.1153, 0.863, 0.035], ["Si", 0.3867, 0.6385, 0.0388], ["Ge", 0.6288, 0.3715, 0.0447], ["Si", 0.8862, 0.1245, 0.0474], ["Ge", 0.6348, 0.8722, 0.0423], ["Si", 0.8714, 0.6122, 0.0431], ["Si", 0.0035, 0.2505, 0.0067], ["Ge", 0.2027, 0.041, 0.9962], ["Si", 0.9697, 0.7397, 0.9964], ["Ge", 0.2688, 0.494, 0.9992], ["Si", 0.4943, 0.2998, 0.9931], ["Ge", 0.7886, 0.9862, 0.0004], ["Si", 0.5132, 0.7657, 0.9949], ["Ge", 0.785, 0.4576, 0.9971], ["O", 0.9323, 0.1446, 0.7115], ["O", 0.3448, 0.3368, 0.7881], ["O", 0.1379, 0.358, 0.5957], ["O", 0.9012, 0.0286, 0.5452], ["Al", 0.885, 0.8455, 0.545], ["Al", 0.8397, 0.8714, 0.9201], ["Si", 0.3053, 0.7123, 0.7631], ["O", 0.5048, 0.3984, 0.8465], ["Al", 0.3407, 0.0417, 0.7407], ["O", 0.813, 0.2179, 0.4769], ["O", 0.1411, 0.7747, 0.5989], ["Si", 0.8518, 0.3315, 0.8755], ["O", 0.8732, 0.8475, 0.9785], ["O", 0.7328, 0.9283, 0.8804], ["O", 0.224, 0.61, 0.7815], ["Al", 0.1611, 0.7792, 0.5423], ["O", 0.4835, 0.8315, 0.6659], ["O", 0.3467, 0.0037, 0.7925], ["Al", 0.6808, 0.3941, 0.9325], ["O", 0.6239, 0.121, 0.4397], ["O", 0.2805, 0.6426, 0.8646], ["O", 0.2287, 0.1996, 0.4692], ["Si", 0.9302, 0.2724, 0.7387], ["Al", 0.931, 0.6063, 0.9106], ["O", 0.0069, 0.6242, 0.6726], ["Al", 0.942, 0.7794, 0.7775], ["O", 0.1024, 0.2873, 0.7409], ["Al", 0.931, 0.1454, 0.5032], ["O", 0.2171, 0.8213, 0.7436], ["O", 0.6341, 0.9416, 0.6064], ["Al", 0.3879, 0.8605, 0.4933], ["O", 0.7506, 0.7657, 0.5439], ["O", 0.9813, 0.8699, 0.8993], ["O", 0.1775, 0.9762, 0.8627], ["O", 0.8046, 0.8174, 0.8018], ["Si", 0.0099, 0.3606, 0.5712], ["O", 0.742, 0.9335, 0.6882], ["O", 0.6416, 0.4966, 0.6092], ["O", 0.0114, 0.0564, 0.4686], ["O", 0.3412, 0.1937, 0.726], ["Si", 0.41, 0.6981, 0.6753], ["O", 0.6633, 0.9655, 0.5221], ["Al", 0.1668, 0.9178, 0.6227], ["O", 0.9787, 0.8987, 0.7376], ["Al", 0.2615, 0.2724, 0.6096], ["O", 0.8885, 0.8788, 0.6026], ["O", 0.9951, 0.4934, 0.4705], ["O", 0.8637, 0.6602, 0.7481], ["O", 0.685, 0.7676, 0.4672], ["O", 0.7849, 0.0247, 0.9453], ["O", 0.6113, 0.7929, 0.75], ["O", 0.1125, 0.4415, 0.8195], ["Al", 0.7367, 0.2136, 0.7953], ["O", 0.2801, 0.6744, 0.6559], ["O", 0.6582, 0.5843, 0.8052], ["Al", 0.3377, 0.5347, 0.5183], ["O", 0.5477, 0.238, 0.7889], ["O", 0.0172, 0.8003, 0.5248], ["O", 0.0062, 0.6532, 0.9574], ["Al", 0.0387, 0.8919, 0.8515], ["O", 0.4748, 0.0375, 0.5697], ["O", 0.9149, 0.4024, 0.7134], ["O", 0.4006, 0.526, 0.5666], ["O", 0.3148, 0.964, 0.615], ["O", 0.0646, 0.6137, 0.8808], ["O", 0.3921, 0.8977, 0.8756], ["Al", 0.755, 0.8722, 0.6345], ["Al", 0.4747, 0.9708, 0.6267], ["O", 0.1852, 0.0349, 0.7201], ["O", 0.733, 0.5214, 0.6861], ["Al", 0.1743, 0.3273, 0.7917], ["O", 0.9189, 0.2344, 0.7881], ["O", 0.8774, 0.4588, 0.8985], ["O", 0.0933, 0.1555, 0.9807], ["O", 0.463, 0.1459, 0.997], ["Al", 0.4905, 0.8988, 0.784], ["Al", 0.148, 0.5928, 0.8318], ["O", 0.2718, 0.1841, 0.5602], ["O", 0.6447, 0.5109, 0.896], ["O", 0.677, 0.1655, 0.5732], ["Al", 0.2585, 0.9191, 0.9074], ["O", 0.0328, 0.2527, 0.5312], ["Si", 0.6219, 0.035, 0.5636], ["Al", 0.5614, 0.9144, 0.8763], ["Al", 0.4513, 0.2891, 0.7476], ["Si", 0.1187, 0.9018, 0.7191], ["O", 0.2729, 0.9026, 0.5334], ["O", 0.9984, 0.4949, 0.5531], ["O", 0.7331, 0.1241, 0.843], ["O", 0.5535, 0.3145, 0.9485], ["O", 0.398, 0.7687, 0.7994], ["O", 0.9033, 0.3372, 0.984], ["Al", 0.19, 0.6435, 0.9157], ["O", 0.4425, 0.5395, 0.4776], ["O", 0.3799, 0.1817, 0.8515], ["O", 0.2083, 0.6383, 0.5234], ["Al", 0.7131, 0.1003, 0.8996], ["Al", 0.7054, 0.3604, 0.7002], ["O", 0.9467, 0.0012, 0.8254], ["O", 0.5053, 0.5946, 0.6566], ["O", 0.3613, 0.357, 0.996], ["Al", 0.5927, 0.8865, 0.707], ["Si", 0.6457, 0.8141, 0.513], ["O", 0.7513, 0.2643, 0.9079], ["O", 0.2405, 0.5274, 0.9475], ["O", 0.5889, 0.9374, 0.8225], ["Al", 0.7619, 0.97, 0.8217], ["O", 0.5564, 0.0487, 0.9117], ["O", 0.3658, 0.3655, 0.4332], ["Al", 0.0921, 0.5255, 0.5114], ["O", 0.2995, 0.7795, 0.4605], ["Al", 0.1853, 0.1983, 0.7048], ["O", 0.4618, 0.8856, 0.971], ["Al", 0.3993, 0.7423, 0.8567], ["Si", 0.6593, 0.5889, 0.6471], ["Al", 0.5232, 0.2463, 0.6574], ["O", 0.8906, 0.3176, 0.5948], ["O", 0.2218, 0.7889, 0.9313], ["O", 0.7157, 0.7214, 0.6445], ["O", 0.2912, 0.0366, 0.9446], ["O", 0.1545, 0.1757, 0.8137], ["Al", 0.3182, 0.0305, 0.5626], ["O", 0.7991, 0.707, 0.912], ["Si", 0.4449, 0.2854, 0.8253], ["Al", 0.7164, 0.7011, 0.7773], ["O", 0.87, 0.8861, 0.4391], ["Al", 0.1238, 0.695, 0.6474], ["O", 0.1397, 0.6261, 0.432], ["O", 0.5362, 0.3382, 0.7053], ["O", 0.7615, 0.3589, 0.8339], ["Al", 0.1951, 0.2617, 0.5166], ["O", 0.5504, 0.7436, 0.8783], ["O", 0.5043, 0.7878, 0.5213], ["O", 0.6858, 0.2777, 0.6528], ["Al", 0.8986, 0.5598, 0.7048], ["O", 0.5004, 0.093, 0.6586], ["O", 0.1156, 0.8583, 0.671], ["O", 0.2173, 0.2032, 0.6543], ["O", 0.0803, 0.0298, 0.601], ["Al", 0.4837, 0.4745, 0.6053], ["O", 0.3977, 0.6803, 0.725], ["O", 0.4789, 0.9683, 0.7333], ["O", 0.4226, 0.3314, 0.6234], ["Al", 0.6438, 0.4724, 0.8417], ["Al", 0.7754, 0.2253, 0.6108], ["O", 0.8528, 0.093, 0.627], ["O", 0.4489, 0.9846, 0.4684], ["Al", 0.9976, 0.1536, 0.8271], ["O", 0.7561, 0.2823, 0.7435], ["O", 0.221, 0.4182, 0.5121], ["Al", 0.8432, 0.0182, 0.7252], ["Si", 0.9366, 0.0234, 0.5948], ["O", 0.5856, 0.6788, 0.9629], ["O", 0.0548, 0.7659, 0.8151], ["Al", 0.6442, 0.6619, 0.9133], ["Al", 0.4539, 0.0346, 0.9538], ["O", 0.7575, 0.0481, 0.7694], ["Al", 0.2714, 0.0775, 0.8336], ["O", 0.9605, 0.2386, 0.8699]]}, "definitions": "The barrier for holes is the channel's valence edge less the insulator's, and that for electrons is the insulator's conduction edge less the channel's. By our own rule, the glass's valence edge passes over one filled level for every 20 anions, which in oxides usually puts it 0.2 to 0.7 eV under the highest, and with nitrogen can put it further. Its conduction edge passes over up to as many empty levels that are spread over fewer than ten atoms.", "notes_on_the_results": {"why_null": "On silicon, melts by this potential put the conduction edges of Al₂O₃, AlN and ZrO₂ 0.9 to 1.7 eV below those from internal photoemission. Si₃Ge wasn't compared, but its faces are mostly silicon, so its barriers are left null too where the cations are mostly Al or mostly Zr."}, "run_times": ["r²SCAN and HSE06 on the channel's crystal in our DFT code (8 atoms): 120 s on 16 vCPUs (Intel Xeon).", "melt, quench and vibrations of the glass with PET-MAD, 6 runs (117 atoms): 1,820 to 1,961 s each on 4 vCPUs (AMD EPYC).", "r²SCAN relaxation of the glass in our DFT code, 6 runs (117 atoms): 81 to 266 s each on 16 vCPUs (AMD EPYC).", "levels of the glass in our DFT code, once with HSE06 and twice with dielectric-dependent PBE0, 6 runs (117 atoms): 115 to 319 s each on 16 vCPUs (AMD EPYC).", "melt and quench of the insulator on the channel with PET-MAD, 10 runs (247 atoms): 1,087 to 2,044 s each on 16 vCPUs (AMD EPYC, Intel Xeon).", "r²SCAN relaxation of the stack in our DFT code, 10 runs (247 atoms): 104 to 274 s each on 16 vCPUs (AMD EPYC, Intel Xeon)."]}